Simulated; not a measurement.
{"formula": "Pd5Cu4Ag", "space_group": "P4/mmm", "property": "relaxed structure and formation energy", "method": {"name": "r²SCAN", "program": "dft", "known_error": "On alloys and other crystals with few anions or none in our tests, it missed measured formation enthalpies by 0.05 eV per atom and volumes by 1.5% on average. Its competing phases and elements may have used any of our builds. Put on one zero, their energies agreed within 0.13 meV per atom in nine of ten, but about one magnetic run in fifty ended in another state."}, "notes": ["A learned potential took the relaxation's first steps, and DFT finished it. No distortion of lower symmetry was looked for, except any that an order of spins or orbitals brings, so the crystal may be unstable against one.", "The hull is built from a list of measured and predicted phases of these elements, in the same method. Most of those were relaxed by a learned potential and then loosely by DFT, which in a few left the potential's cell as it was.", "In our tests the cohesive energies of 22 transition metals missed by 0.4 eV per atom on average, and a compound carries its elements' errors in proportion.", "The states at the Fermi level are averaged over about 0.1 eV.", "A label such as Pd1 counts that element's sites, in the structure's order.", "The formation energy is relative to fcc Pd (ferromagnetic in r²SCAN, unlike the real metal; the moments lower that metal by about 10 meV per Pd atom), fcc Cu and fcc Ag.", "Our list of phases has no other structure of this formula, so none was compared."], "structure": {"cell": {"a": 2.97, "c": 15.662}, "sites": [["Pd", "1a", 0, 0, 0], ["Pd", "2g", 0, 0, 0.1913], ["Pd", "2g", 0, 0, 0.3818], ["Cu", "2h", 0.5, 0.5, 0.0957], ["Cu", "2h", 0.5, 0.5, 0.2871], ["Ag", "1d", 0.5, 0.5, 0.5]], "relaxed_in": "r²SCAN", "before_relaxation": {"source": "a calculated one from the Alexandria database", "space_group": "P4/mmm", "cell": {"a": 3.006, "c": 15.874}, "sites": [["Pd", "1a", 0, 0, 0], ["Pd", "2g", 0, 0, 0.1911], ["Pd", "2g", 0, 0, 0.3818], ["Cu", "2h", 0.5, 0.5, 0.0955], ["Cu", "2h", 0.5, 0.5, 0.2869], ["Ag", "1d", 0.5, 0.5, 0.5]]}}, "values": {"formation_energy_eV_per_atom": -0.107, "energy_above_hull_meV_per_atom": 7, "cohesive_energy_eV_per_atom": 4.0, "band_gap_eV": 0.0, "states_at_fermi_level_per_eV_per_atom": 0.54, "unenhanced_sommerfeld_coefficient_mJ_per_K2_per_mol_of_atoms": 1.27, "density_g_per_cm3": 10.75, "volume_Å3_per_atom": 13.81, "magnetic_order": "none", "dimensions_of_bonding": 3, "is_polar": false, "nearest_neighbours_Å": {"Pd–Cu": 2.57, "Pd–Ag": 2.8}, "neighbours": {"Pd1": "8 Cu at 2.58 Å and 6 Pd (4 at 2.97 and 2 at 3.00 Å)", "Pd2": "8 Cu at 2.58 Å and 6 Pd (4 at 2.97, 1 at 2.98 and 1 at 3.00 Å)", "Pd3": "4 Cu at 2.57 Å, 4 Ag at 2.80 Å and 5 Pd (4 at 2.97 and 1 at 2.98 Å)", "Cu1": "8 Pd at 2.58 Å and 6 Cu (4 at 2.97 and 2 at 3.00 Å)", "Cu2": "8 Pd (4 at 2.57 and 4 at 2.58 Å) and 5 Cu (4 at 2.97 and 1 at 3.00 Å)", "Ag": "8 Pd at 2.80 Å and 4 Ag at 2.97 Å"}, "shortest_distances_of_other_pairs_Å": {"Cu–Ag": 3.34}, "lowest_mixture_of_other_formulas": [{"formula": "PdCu", "space_group": "Pm-3m", "share_of_atoms": 0.8, "formation_energy_eV_per_atom": -0.124, "structure_is_from": "the Materials Project"}, {"formula": "PdAg", "space_group": "R-3m", "share_of_atoms": 0.2, "formation_energy_eV_per_atom": -0.076, "structure_is_from": "the Materials Project"}], "energy_above_that_mixture_meV_per_atom": 7}, "notes_on_the_results": {"notes": ["The relaxed crystal is itself among the listed phases, one from Alexandria.", "No lower state came from starting with parallel spins."]}, "run_times": {"relaxation_and_ground_state": ["The learned potential PET-MAD, first guess at the structure, which DFT may not use (10 atoms): 18 s on 4 vCPUs (AMD EPYC).", "r²SCAN single point, 5 runs (10 atoms): from 9 s (288 k-points, light settings) to 17 s (676 k-points) on 4 vCPUs, summing to 66 s.", "r²SCAN relaxation (10 atoms, 324 k-points, 6 steps): 11 s on 16 vCPUs (Intel Xeon).", "r²SCAN single point with band energies (10 atoms, 507 k-points, bands at 169 k-points): 25 s on 16 vCPUs (Intel Xeon).", "Together these used 15 vCPU-minutes."]}}